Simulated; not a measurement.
{"step": "Ru(EtCp)(dmpd)* + O* → Ru(cyclo[C(CH2CH3)CCHCHCH])(dmpd)* + OH*", "covered_by": "O*, 10 in the cell, or 5.9 a nm²", "abbreviations": {"dmpd": "2,4-dimethylpentadienyl, C7H11", "EtCp": "ethylcyclopentadienyl, C7H9"}, "face": "Ru(10-15)", "about": "Part of a network of reactions for the thermal atomic layer deposition of Ru on itself. The slab was cut from the crystal at rev-vdW-DF2's lattice (a = 2.711, c = 4.276 Å), and is 7.2 Å thick, with its lowest 50% of atoms held. It has narrow (0001) terraces, between steps of both close-packed sorts. In rev-vdW-DF2's tests of this slab with Cl, CO and an adatom, a finer k-mesh than the energies' moved an energy of adsorption by up to 0.01 eV (0.6%), a wider cell (where the site was the same) by 0.01 eV (0.6%), and more held layers by 0.13 eV (7.0%), where the percentages are of those energies' mean size.", "method": "Plane-wave PAW DFT in our DFT code. rev-vdW-DF2 made the structures and vibrations, from starts that learned potentials proposed, and r²SCAN+rVV10, optB88-vdW and RPBE are single points on those structures. optB88-vdW is close kin to rev-vdW-DF2, so their agreement shows little. RPBE has no dispersion, so it binds large fragments too weakly, to the slab and to each other. A star marks what is adsorbed. Energies are electronic, with no zero-point energy unless they say so. PET-MAD ran with D3 dispersion. The slab is Ru100, with its lowest 50 atoms held, in a cell of 1.69 nm² by 25 Å, with a dipole correction. Its k-mesh is 2×2 shifted for structures and 2×2 shifted for energies, which are extrapolated from a Gaussian smearing of 0.2 eV. Each energy had a search for lower electronic states. rev-vdW-DF2's also tested for a magnet, and the other methods have spin only where it found one. In a bond or a structure the slab's atoms are marked (s) and the layer's (l), and z is from the slab's highest atom under the layer alone. Atoms count as bonded within 1.22 times the sum of their covalent radii plus 0.1 Å, and hollows of different stacking aren't told apart. Wavenumbers are with the slab held still, so by the reduced mass the stretch of a bond to one of its atoms is too low, by up to about half where that atom is much the lighter. The layer is held still too, so the stretch of a heavy atom's bond to one of its light atoms can be several times too low. The layer's copies are spectators, and whatever the equation names is added to them. Every structure has that same count, which stay whole on the slab but are arranged anew, and its energy is taken against the layer alone, as its own search arranged it, which needn't be the lowest way. What is added can squeeze the spectators into the rest of a small cell, which can cost more than on a wide face at this coverage. Only a metal atom that is added, bare or in a complex, may bond to spectators, and not if one of its ligands is their like. Any other bond to one counts as another species, and so as another step. Whether such a layer would form, or last at a process's temperature, isn't tested here. Each reactant and product is at its lowest found, in a cell of its own with the whole layer. But Ru(EtCp)(dmpd)* was sought by landing the free molecule, so a lower form may lie behind a barrier. A path may pass through such a form, and the values still count from the given one.", "the_layer_alone_in_rev-vdW-DF2": {"copies_by_their_bonds": {"O to 3 Ru": 8, "O to 2 Ru": 2}}, "search": "The learned potential PET-MAD began 18 scans and 40 guesses with the bonds half made, tried tops in 80 further arrangements of the spectators, and refined the lowest. A further search put DFT's top on the clean face among the spectators. Another search began from a low pose of Ru(EtCp)(dmpd)* that DFT had relaxed. DFT tried only the lowest few paths, and a lower one may exist. Moves between sites, of the spectators too, are taken to be faster than the step.", "known_errors": ["Against 15 barriers of small molecules on Ru, Rh, Ir and NiAl, derived from measurements (three are those of functionals that match molecular beams, one of them RPBE), the mean absolute error was 0.41 eV (46% of the mean size) in rev-vdW-DF2, 0.50 (55%) in r²SCAN+rVV10, 0.35 (39%) in optB88-vdW and 0.16 (18%) in RPBE. On average rev-vdW-DF2 put the 7 from the gas 0.56 eV (77%) too low, the 5 splittings on the surface 0.29 eV (31%) too low and the 3 recombinations 0.28 eV (22%) too high. In rev-vdW-DF2, 29 differences between them of over 0.2 eV (0.87 on average) were 58% off, and 86% had the right sign. So rev-vdW-DF2 missed our pass mark (0.2 eV and 25%, with differences under 50% off and 85% right in sign). RPBE met it. Trends between faces are barely tested. No measured case had a halogen, a precursor or a large ligand, or was on Mo or a silicide.", "In all 26 whole reactions that were checked against tabulated enthalpies (of metal halides, carbonyls and RuO₄), all four methods put the way from the gaseous precursor to the film too far uphill, by a mean 1.6 to 1.9 eV a molecule (47% to 57% of the mean size). Their spread doesn't show this error, and how it's shared among the steps is unknown.", "That check is of clean faces. Among spectators only two values were checked, water's binding among O on Ru and CO's barrier to burning among O on Rh (with 0.44 of a layer, against the measured 0.5), and the mean absolute error was 0.18 eV (20% of the mean size) in rev-vdW-DF2, 0.33 (37%) in r²SCAN+rVV10, 0.18 (21%) in optB88-vdW and 0.27 (30%) in RPBE. These are too few for a pass.", "A lower arrangement may exist. A fragment that is no step's reactant has seldom had such a start.", "Of 161 random states and tops on covered faces, a search twice as long from another seed found one lower by over 0.1 eV for 29 (18%), by 1.12 eV at most, and only a higher one for 25. It found one for 1 of the 2 that had none.", "In 14 random cases with no spin in the narrower cells, VASP's r²SCAN+rVV10 gave the saddles' heights over their two ends within 0.008 eV of this program's on average (1.0% of their mean size), and 0.04 eV at worst."], "outcome": "The top is a saddle that was converged on DFT's forces, with a negative curvature along its mode. DFT relaxations from its two sides gave the structures before and after it. Those could stop at 0.05 eV/Å, so either may be a shelf and no true minimum.", "top_above_the_reactants_eV": {"covered": {"r²SCAN+rVV10": 1.66, "RPBE": 2.45}, "clean": {"r²SCAN+rVV10": 1.59, "optB88-vdW": 1.62, "RPBE": 2.24}}, "rise_of_the_top_from_the_clean_face_eV": {"r²SCAN+rVV10": 2.16, "optB88-vdW": 1.96, "RPBE": 2.26, "signs": "agree"}, "rates": {"about": "By transition-state theory, at kT/h over the highest in free energy of the top and the two sides, with no tunnelling, diffusion or count of equivalent paths. Where two fragments meet, a constant is per site, and is to be multiplied by both coverages. The adsorbate's atoms vibrate harmonically on a rigid slab, with imaginary modes and those under 50 cm⁻¹ raised to that, which understates the entropy of what is loosely bound. They leave out the layer's own vibrations and the entropy of its arrangements. The products apart have no energy here, so no rise to them is counted.", "°C": [200, 300, 400], "forward": {"rev-vdW-DF2_zero_point_change_to_the_top_eV": -0.23, "rev-vdW-DF2_prefactor_over_the_top_at_300_°C_per_s": "2.3e+12", "log10_rate_constant_per_s": {"rev-vdW-DF2": [-3.2, -0.4, 1.5], "r²SCAN+rVV10": [-2.9, -0.2, 1.7], "optB88-vdW": [-6.4, -3.1, -0.8], "RPBE": [-11.3, -7.1, -4.2], "range": [8.4, 6.9, 5.9], "range_without_RPBE": [3.5, 2.9, 2.5]}}}, "in_rev-vdW-DF2": {"apart": {"Ru(EtCp)(dmpd)*": "Ru to 3 Ru; C to 1 Ru (×4)", "O*": "O to 3 Ru"}, "along_the_path": {"before": {"eV_against_the_top_on_the_structures_mesh": -0.59, "parting_C34–H35_Å": 1.08, "forming_H35–O36_Å": 2.44, "bonded": "Ru to 5 Ru; C to 2 Ru (×2); C to 1 Ru (×2); H to 1 Ru; O to 2 Ru"}, "top": {"eV_against_the_top_on_the_structures_mesh": 0.0, "parting_C34–H35_Å": 1.28, "forming_H35–O36_Å": 1.27, "bonded": "Ru to 4 Ru; C to 2 Ru (×2); C to 1 Ru (×4); H to 1 Ru; O to 2 Ru"}, "after": {"eV_against_the_top_on_the_structures_mesh": -0.6, "parting_C34–H35_Å": 2.4, "forming_H35–O36_Å": 0.98, "bonded": "Ru to 3 Ru; C to 2 Ru (×2); C to 1 Ru (×3); H to 1 Ru; O to 2 Ru"}}, "at_the_top": {"bonds_to_the_slab_Å": {"Ru1–Ru(s)": [2.7, 2.74, 2.76, 3.14], "C2–Ru(s)": [2.25, 2.52], "C5–Ru(s)": [2.12], "C10–Ru(s)": [2.31, 2.4], "C13–Ru(s)": [2.49], "C32–Ru(s)": [2.36], "H33–Ru(s)": [1.82], "C34–Ru(s)": [2.34], "O36–Ru(s)": [1.97, 2.04]}, "own_bonds_Å": {"C2–C5": 1.43, "C5–C6": 1.5, "C5–C10": 1.47, "Ru1–C12": 2.18, "C10–C12": 1.51, "Ru1–C13": 2.19, "C12–C13": 1.45, "C12–C16": 1.53, "C20–C24": 1.54, "Ru1–C27": 2.28, "C24–C27": 1.5, "Ru1–C28": 2.28, "C27–C28": 1.43, "Ru1–C30": 2.29, "C28–C30": 1.41, "Ru1–C32": 2.34, "C30–C32": 1.45, "C32–H33": 1.19, "Ru1–C34": 2.3, "C27–C34": 1.45, "C32–C34": 1.5, "C34–H35": 1.28}, "bader_charge_e": -0.86, "bader_charges_e": {"Ru1": 0.44, "C2": -0.21, "C5": -0.09, "C6": 0.03, "C10": -0.18, "C12": -0.06, "C13": -0.25, "C16": 0.03, "C20": 0.03, "C24": 0.06, "C27": -0.07, "C28": -0.08, "C30": -0.1, "C32": -0.23, "C34": -0.37, "O36": -0.87}, "work_function_eV": {"the_layer_alone": 5.87, "with_it": 4.76}, "wavenumbers_cm-1": "1059i 63 68 73 88 95 117 132 154 165 175 192 196 209 215 216 225 235 245 287 299 311 328 334 355 365 384 396 406 452 472 478 551 556 587 591 600 641 691 708 756 762 779 806 825 861 893 899 912 925 940 943 964 977 982 997 1008 1018 1037 1037 1044 1057 1084 1145 1176 1213 1216 1251 1284 1292 1294 1297 1323 1335 1356 1356 1360 1361 1396 1406 1423 1432 1433 1434 1439 1442 1443 1444 1455 1998 2468 2911 2917 2923 2930 2948 2951 2981 2985 3002 3018 3021 3026 3031 3037 3072 3094 3163", "to_the_nearest_spectators_Å": ["H31–O(l) 2.05", "H25–O(l) 2.20", "H3–O(l) 2.43"]}}, "notes": ["Some of the clean face's values are from a cell of another width.", "The two faces' tops are bound in unlike ways, so their difference includes a change of path."], "run_times": ["a search for a fragment's layers with the learned potential PET-MAD (140 atoms): 4,876 s on 16 vCPUs (AMD EPYC).", "anneals by molecular dynamics, and relaxations with a learned potential, and not DFT (110 atoms): 48 s on one shared H100.", "relaxations with a learned potential, and not DFT (110 atoms): 1 s on one shared H100.", "rev-vdW-DF2 relaxation of a slab in our DFT code, 5 runs (110 atoms): 116 to 188 s each on 16 vCPUs (AMD EPYC, Intel Xeon).", "rev-vdW-DF2 single point on a slab in our DFT code, with a search for lower electronic states, 4 runs (110 to 146 atoms): 81 to 1,042 s each on 16 vCPUs (AMD EPYC).", "a search for a fragment's poses with the learned potential PET-MAD (135 atoms): 2,777 s on 16 vCPUs (AMD EPYC).", "a search for a step's saddles with the learned potential PET-MAD, 4 runs (136 to 146 atoms): 478 to 3,057 s each on 16 vCPUs (AMD EPYC, Intel Xeon).", "a search for a fragment's poses among spectators with the learned potential PET-MAD (145 atoms): 1,449 s on 16 vCPUs (AMD EPYC).", "rev-vdW-DF2 search for a saddle and its ends in our DFT code, with the learned potential PET-MAD choosing the steps, 2 runs (146 atoms): 2,466 to 2,968 s each on 16 vCPUs (AMD EPYC, AMD EPYC 9755).", "r²SCAN+rVV10 single point on a slab in our DFT code, with a search for lower electronic states, 2 runs (110 to 146 atoms): 335 to 1,903 s each on 16 vCPUs (AMD EPYC, Intel Xeon).", "optB88-vdW single point on a slab in our DFT code, with a search for lower electronic states, 2 runs (110 to 146 atoms): 96 to 301 s each on 16 vCPUs (AMD EPYC, Intel Xeon).", "RPBE single point on a slab in our DFT code, with a search for lower electronic states, 2 runs (110 to 146 atoms): 61 to 92 s each on 16 vCPUs (AMD EPYC, Intel Xeon).", "rev-vdW-DF2 force constants of an adsorbate by finite differences in our DFT code, 6 runs (146 atoms): 1,375 to 4,243 s each on 16 vCPUs (AMD EPYC, Intel Xeon)."]}